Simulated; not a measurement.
{"formula": "Ir(SO4)2", "space_group": "C2/m", "property": "altermagnetism and spin splitting", "method": {"name": "r²SCAN+rVV10", "program": "dft", "known_error": "Its classing of a given order agreed with a second analysis for all 137 antiferromagnets in our tests, so it is as sure as the calculated order and structure."}, "notes": ["These values belong to the calculated collinear order, which may well not be the real one, and another order would have others.", "The values leave out spin–orbit coupling.", "The remaining notes are on the crystal's structure and ground state.", "Without a U, the gap in r²SCAN+rVV10 of a compound with moments on an open d shell can be several times too narrow.", "The magnetic orders were compared without spin–orbit coupling, which is strong on Ir, and can change which is lowest.", "r²SCAN+rVV10 can choose the wrong magnetic order, or give one to a crystal that really has none."], "structure": {"cell": {"a": 9.508, "b": 6.606, "c": 4.564, "beta": 100.96}, "sites": [["Ir", "2a", 0, 0, 0], ["S", "4i", 0.1981, 0, 0.6572], ["O", "4i", 0.1717, 0, 0.3186], ["O", "4i", 0.3482, 0, 0.76], ["O", "8j", 0.1161, 0.175, 0.7658]], "relaxed_in": "r²SCAN+rVV10", "starting_structure": "a calculated one from the Alexandria database"}, "values": {"is_altermagnet": false, "largest_spin_moment_within_a_sphere_μB": 0.44}, "ground_state": {"method": "r²SCAN+rVV10", "program": "dft", "energy_above_hull_meV_per_atom": 20, "magnetic_order": "antiferromagnetic"}, "notes_on_the_results": {"notes": ["In the calculated order, spins are opposed in all of the Ir–Ir pairs at 4.56 Å and in all at 5.79 Å. The real crystal's pattern can be another.", "It isn't an altermagnet, since a translation takes one spin's atoms to the other's, which makes the two spins' bands the same at every k-point. None of the orders that were searched is one."]}}